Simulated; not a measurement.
{"formula": "Y3VO6", "space_group": "R-3", "property": "band gap and magnetic moments under pressure", "method": {"name": "r²SCAN+U (U = 1 eV on V), from cells of slightly less and more volume with the shape and atoms relaxed, at 0 K", "program": "dft", "known_error": "In our tests of r²SCAN on nine mostly stiff crystals without moments, the gap's dE/d ln V was on average 1.0 eV from the measured one and its dE/dP 7 meV per GPa, though a soft crystal's error per GPa can be many times that, and those tests say nothing of a magnet's slopes."}, "notes": ["The remaining notes are on the crystal's structure and ground state.", "In our tests on oxides, the gap in r²SCAN with a U missed measured ones by 0.5 eV on average, and was about as often too wide as too narrow.", "r²SCAN+U can choose the wrong magnetic order, or give one to a crystal that really has none."], "caution": "Some of these results are doubtful; see the notes after them.", "values": {"gap_slope_with_pressure_meV_per_GPa": 2.4, "gap_slope_with_log_volume_eV": -0.39, "least_direct_gap_slope_with_log_volume_eV": -0.49, "log_moment_slope_with_log_volume": 0.11, "hydrostatic_bulk_modulus_GPa": 158}, "structure": {"cell": {"a": 9.382, "c": 10.703}, "sites": [["Y", "18f", 0.0426, 0.2679, 0.2019], ["V", "3a", 0, 0, 0], ["V", "3b", 0, 0, 0.5], ["O", "18f", 0.0278, 0.1847, 0.8849], ["O", "18f", 0.028, 0.2038, 0.4027]], "relaxed_in": "r²SCAN+U (U = 1 eV on V)", "starting_structure": "a calculated one from the Alexandria database"}, "ground_state": {"method": "r²SCAN+U", "program": "dft", "energy_above_hull_meV_per_atom": 22, "band_gap_eV": 1.55, "magnetic_order": "ferromagnetic", "kind_of_order_is_decided_in_this_method": false}, "notes_on_the_results": {"notes": ["With 2% less and more volume (steps of 0.02 in ln V), and the shape and atoms relaxed, in the same magnetic order, the pressure changes by +3.28 and −3.03 GPa, which is a bulk modulus of 158 GPa. Each 1% of volume changes a by 0.26% and c by 0.49%.", "The r²SCAN+U gap changes by +9 meV when squeezed and by −7 meV when stretched, so dE/d ln V is −0.39 eV and dE/dP is 2.4 meV per GPa.", "The least direct gap changes by +11 meV when squeezed and by −9 meV when stretched, so its dE/d ln V is −0.49 eV and its dE/dP is 3.1 meV per GPa.", "The integral of the spin density's size, which is 0.21 μB per atom, changes by −0.22% when squeezed and by +0.23% when stretched, so d ln m/d ln V is 0.11. The net moment doesn't change.", "A slope of under 1 eV in the volume is within the method's error, so even its sign is unsure.", "The remaining notes are on the crystal's structure and ground state.", "The magnetic order is undecided, since the lowest states are too close to rank with confidence."]}, "run_times": {"this_property": ["r²SCAN+U relaxation in a fixed cell, 7 runs (20 atoms, 160 k-points, spin-polarised): from 14 s (1 step) to 34 s (4 steps) on 16 vCPUs (AMD EPYC), summing to 2.8 min.", "r²SCAN+U single point with band energies, 3 runs (20 atoms, 160 k-points, bands at 40 k-points, spin-polarised): 17 to 19 s each on 16 vCPUs (AMD EPYC), summing to 53 s.", "Together these used 59 vCPU-minutes."]}}